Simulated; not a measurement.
{"formula": "Ca2PdPt4Sn3", "space_group": "P-4m2", "property": "electric field gradients and quadrupole couplings", "method": {"name": "r²SCAN", "program": "our DFT code", "known_error": "These runs use's own PAW data, which differ from the ground state's."}, "notes": ["The gradients are for atoms at rest. Vzz is the tensor's principal value of largest size. A coupling is the size of eQVzz/h, for the isotope's tabulated quadrupole moment Q (Stone, IAEA, INDC(NDS)-0833, 2021). A site's number counts its element's sites in the structure's order.", "Spin–orbit coupling is left out, which can move the gradients at and beside Pt and Sn. In our tests it moved some heavy elements' by next to nothing, and Bi's in Bi₂Se₃ by over half."], "caution": "Some of these results are doubtful; see the notes after them.", "values": {"sites": {"Ca": {"Vzz_1e21_V_per_m2": 3.11, "asymmetry": 0.11, "isotope": "43Ca", "quadrupole_coupling_size_MHz": 3.07, "highest_NQR_line_MHz": 0.657}, "Pd": {"Vzz_1e21_V_per_m2": -3.76, "asymmetry": 0.0, "isotope": "105Pd", "quadrupole_coupling_size_MHz": 60.1, "highest_NQR_line_MHz": 18.0}, "Pt1": {"Vzz_1e21_V_per_m2": 3.51, "asymmetry": 0.0, "Vzz_axis": "along c"}, "Pt2": {"Vzz_1e21_V_per_m2": 5.41, "asymmetry": 0.0, "Vzz_axis": "along c"}, "Pt3": {"Vzz_1e21_V_per_m2": -15.8, "asymmetry": 0.05, "Vzz_axis": "along c (towards a neighbouring Sn)"}, "Sn1": {"Vzz_1e21_V_per_m2": -7.03, "asymmetry": 0.0}, "Sn2": {"Vzz_1e21_V_per_m2": -15.4, "asymmetry": 0.05}}}, "structure": {"cell": {"a": 4.114, "c": 12.309}, "sites": [["Ca", "2g", 0, 0.5, 0.2241], ["Pd", "1a", 0, 0, 0], ["Pt", "1c", 0.5, 0.5, 0.5], ["Pt", "1d", 0, 0, 0.5], ["Pt", "2g", 0, 0.5, 0.8478], ["Sn", "1b", 0.5, 0.5, 0], ["Sn", "2g", 0, 0.5, 0.6378]], "relaxed_in": "r²SCAN", "starting_structure": "a calculated one from the Alexandria database"}, "ground_state": {"method": "r²SCAN", "program": "our DFT code", "energy_above_hull_meV_per_atom": 74, "magnetic_order": "none"}, "notes_on_the_results": {"notes": ["By Löwdin's projections in our DFT code, Pt1's d orbitals hold 9.05 electrons, and dxy + dx²−y² − (dxz + dyz)/2 − dz² is −0.04, with z along the axis of Vzz; Pt2's d orbitals hold 9.05 electrons, and dxy + dx²−y² − (dxz + dyz)/2 − dz² is −0.03, with z along the axis of Vzz; Pt3's d orbitals hold 9.16 electrons, and dxy + dx²−y² − (dxz + dyz)/2 − dz² is +0.11, with z along the axis of Vzz. These counts move charge from anions to cations, so they compare only between sites with like neighbours, and to about 0.03 electron. A positive imbalance makes Vzz more positive, but uneven p orbitals, which aren't counted, often outweigh it.", "The gradient at Pd, Pt1, Pt2 and Pt3 is what is left of large parts that cancel. In our repeats of gradients over 0.3 × 10²¹ V/m² that passed our other checks, our DFT code's and VASP's sizes differed by over a quarter at 3 of 36 sites of Pd.", "At Ca, Pd, Sn1 and Sn2, a coarser mesh of k-points may change the gradient by up to a quarter, or by 0.04 × 10²¹ V/m² where it is small.", "We haven't compared a gradient at Pt1, Pt2 and Pt3 with measurement, so the known error doesn't cover it."]}, "run_times": {"this_property": ["Our DFT code, r²SCAN single point with electric field gradients (10 atoms, 1,960 k-points): 3.0 min on 4 vCPUs (Intel Xeon).", "Our DFT code, r²SCAN single point with electric field gradients on a coarser k-mesh as a check (10 atoms, 968 k-points): 2.9 min on 4 vCPUs (Intel Xeon).", "Our DFT code, r²SCAN single point (10 atoms, 432 k-points): 45 s on 4 vCPUs (AMD EPYC).", "Together these used 27 vCPU-minutes."]}}